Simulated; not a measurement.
{"formula": "Zn3GaAlSe6", "space_group": "R3", "property": "surface energy and band edges", "of": {"face": "(1 1 -2 3)", "terminations": ["half a plane of Zn, with GaAl at 0.37 Å beneath it as cut", "half a plane of Zn, with 2 Zn at 0.19 Å beneath it as cut"]}, "method": {"name": "r²SCAN on a slab, with HSE06 for the band edges that are marked so", "program": "dft", "known_error": "We haven't tested such a face's values against measurement."}, "notes": ["The cut leaves half of one plane on each side, and a face that ends in a whole plane can have very different values.", "The cut breaks 6.9 Zn–Se (2.37 to 2.52 Å), 1.2 Al–Se (2.41 Å) and 1.2 Ga–Se (2.42 Å) bonds per nm², for the two new faces together.", "The slab's two sides differ, so its energy and stress are their means, and any pair of numbers is in the order of the terminations.", "The slab is bare and stoichiometric. A learned potential (PET-OMat) chose its cut and starting positions, from which r²SCAN relaxed it, with its middle held. A reconstruction may have been missed.", "The remaining notes are on the crystal's structure and ground state.", "The gap in r²SCAN is typically 20 to 30% too narrow, by our tests."], "caution": "Some of these results are doubtful; see the notes after them.", "structure": {"cell": {"a": 6.867, "c": 19.354}, "sites": [["Zn", "9b", 0.0057, 0.3154, 0], ["Ga", "3a", 0, 0, 0.1647], ["Al", "3a", 0, 0, 0.5006], ["Se", "3a", 0, 0, 0.2907], ["Se", "3a", 0, 0, 0.6261], ["Se", "3a", 0, 0, 0.9478], ["Se", "9b", 0.0005, 0.3363, 0.127]], "relaxed_in": "r²SCAN", "starting_structure": "a calculated one, made by putting other elements into a structure from the Materials Project or the Crystallography Open Database and relaxing it with the learned potential PET-OMat", "slab": {"atoms": 132, "thickness_A": 18.2, "surface_cell": {"a": 11.89, "b": 15.14, "gamma": 105.2}}}, "values": {"mean_surface_energy_J_per_m2": 0.52, "ionisation_energy_eV": null, "electron_affinity_eV": null, "mean_tensile_surface_stress_averaged_over_directions_N_per_m": -0.2, "outer_atoms_move_out_from_slab_middle_A": [{"Zn": -0.92}, {"Zn": -1.15}]}, "ground_state": {"method": "r²SCAN", "program": "dft", "energy_above_hull_meV_per_atom": 22, "magnetic_order": "none"}, "notes_on_the_results": {"notes": ["Once relaxed, the slab seems to have an electric field inside, which tilts its levels from one face to the other. So its levels are unreliable, and aren't given as values.", "Relaxing forms new Zn–Se bonds of 2.33 Å in place of severed ones.", "It moves Zn atoms by up to 1.9 Å, so the values are of a face that has rearranged, and may no longer end as it was cut.", "The slab has a gap of at most 0.2 eV, because its faces have states of their own or charge passes between them. Moments or a larger reconstruction could widen the gap and lower the energy.", "Another cut of this face, which the learned potential puts about as low or lower, wasn't calculated to the end or failed a check."]}, "run_times": {"this_property": ["The learned potential PET-OMat, first guess at the structure, which DFT may not use (11 atoms): 9 s on 4 vCPUs (AMD EPYC).", "The learned potential PET-OMat, screening and relaxations of candidate slabs, 4 runs (at most 128 atoms): from 63 s (1 face) to 6.3 min (13 faces) on 16 vCPUs (AMD EPYC), summing to 10 min.", "r²SCAN single point, 23 runs: from 18 s (33 atoms, 6 k-points, cell with vacuum) to 11 min (132 atoms, 20 k-points, cell with vacuum) on 16 vCPUs (AMD EPYC), summing to 39 min.", "r²SCAN single point, 7 runs: from 16 s (11 atoms, 42 k-points) to 71 s (22 atoms, 32 k-points) on 4 vCPUs, summing to 4.2 min.", "r²SCAN relaxation in a fixed cell, 7 runs (cell with vacuum): from 29 s (33 atoms, 6 k-points, 6 steps) to 4.2 min (132 atoms, 4 k-points, 6 steps) on 16 vCPUs (AMD EPYC), summing to 11 min.", "r²SCAN single point with band energies, 3 runs (6 k-points, cell with vacuum): from 52 s (55 atoms, bands at 17 k-points) to 8.2 min (132 atoms, bands at 14 k-points) on 16 vCPUs (AMD EPYC), summing to 11 min.", "r²SCAN single point with band energies, 2 runs (11 atoms, bands at 1 k-point): 8 s (3×3×3 k-mesh) and 10 s (50 k-points) on 4 vCPUs (AMD EPYC).", "HSE06 single point with band energies (11 atoms, 50 k-points, bands at 2 k-points): 36 s on 16 vCPUs (AMD EPYC).", "HSE06 single point, 3 runs (4 k-points, cell with vacuum): from 75 s (33 atoms) to 15 min (88 atoms) on 16 vCPUs (AMD EPYC), summing to 17 min.", "Together these used 24 vCPU-hours.", "These runs were for 7 cuts of its faces together."]}}